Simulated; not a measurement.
{"material": "amorphous Sn₄₁Zn₄₀Al₁₉ oxide", "family": "amorphous oxide semiconductors", "design": {"base": "Sn", "second": "Zn", "second_percent": 40, "third": "Al", "third_percent": 19, "fourth": null, "fourth_percent": 0}, "nominal_atomic_percent": {"Al": 7.58, "O": 60.08, "Sn": 16.37, "Zn": 15.97}, "method": "One cell of this glass, which learned potentials quenched from the melt and DFT then relaxed. One cell's values scatter about the glass's. Springs kept the hot anions from pairing. So fast a quench leaves more disorder than a real glass has, and the composition may really crystallise or unmix. VASP then calculated the cells in r²SCAN+rVV10 at one k-point, without spin. A cell counts as relaxed if no force is over 0.15 eV/Å. A learned potential proposes how the ions follow a strain or a field, and directions in which it slides are pinned. That can leave one cell's modulus a fifth too high. The moduli are Voigt's averages, an upper bound. Neighbours are counted within 1.32 times the cation's usual distance to its three nearest anions, and their means are over the cations. The mean bond length averages each kind of bond's median. The formation energy is from the elements' crystals and molecules, whose runs had their own cutoff and k-meshes, with no correction. The electrons' responses are plain r²SCAN's. ε∞ is from our DFT code, by perturbation theory on a 3×3×3 mesh, with the cells as VASP had relaxed them. The ions' part of κ is VASP's, with Born charges from a finite field at one k-point. The spectrum is VASP's, of independent electrons on a 3×3×3 mesh, with the empty bands raised by HSE06's shift. Tauc's line is fitted where α is 30,000 to 200,000 per cm, and no gap is given where it ends well below the cells' lowest transitions. The index is at 633 nm, from our DFT code's ε∞, with that spectrum's dispersion.", "check_against_measurements": {"summary": "Against measurements on dense films and bulk glasses of oxides and oxynitrides, this method's mean error, and its root-mean-square error in a change, were: density 1% low and 5% (45 cases); Young's modulus 18% low and 21% (29 cases); index 1% high and 3% (34 cases); dielectric constant κ 3% low and 37% (76 cases); Tauc gap 13% low and 23% (31 cases, and 1 with no value). Over amorphous materials of all sorts, they were 1% high and 2% for 50 bond lengths, and 1% high and 13% for 53 coordination numbers. No formation energy or thermal conductivity was compared. Those cases had ε∞ from VASP's finite field at one k-point, so the index and κ with our DFT code's ε∞ haven't been compared with measurements.", "properties": {"density": {"bar": "met", "least_change_taken_as_resolved": "12%"}, "Young's modulus": {"bar": "missed, with an error in a change of 21% (23% among films), against a bar of 11% and 64% for predicting no change", "least_change_taken_as_resolved": "26%"}, "refractive index": {"bar": "missed, with an error in a change of 4.1% among films, against a bar of 3.5% and 19% for predicting no change", "least_change_taken_as_resolved": "7%"}, "dielectric constant κ": {"bar": "missed, with an error in a change of 37% (45% among films), against a bar of 15% and 90% for predicting no change", "least_change_taken_as_resolved": "57%"}, "mean bond length": {"bar": "missed, with an error in a change of 2.7% among films, against a bar of 2% and 22% for predicting no change", "least_change_taken_as_resolved": "4%"}, "mean coordination number": {"bar": "missed, with an error in a change of 13% (15% among films), against a bar of 10% and 69% for predicting no change", "least_change_taken_as_resolved": "17%"}}}, "atoms_in_the_cell": {"Al": 8, "O": 60, "Sn": 16, "Zn": 16}, "density_g_per_cm3": 5.929, "youngs_modulus_gpa": 133.42, "mean_coordination": 5.15, "mean_bond_length_angstrom": 2.004, "formation_energy_ev_per_atom": -2.004, "static_dielectric_constant": 14.55, "refractive_index": 2.048, "bulk_modulus_gpa": 125.182, "shear_modulus_gpa": 50.448, "electronic_dielectric_constant": 4.037, "hse06_gap_between_levels_at_gamma_ev": 2.828, "failures": [], "structure_from_the_learned_potential": {"cubic_cell_side_angstrom": 10.513, "positions_angstrom": {"Al": [[4.384, 7.667, 7.495], [8.642, 10.135, 2.763], [3.194, 2.257, 0.798], [10.195, 0.794, 5.091], [4.951, 10.414, 6.73], [5.751, 4.045, 1.166], [9.47, 4.047, 6.13], [5.238, 7.945, 3.951]], "O": [[6.68, 10.204, 7.305], [4.906, 4.382, 2.79], [3.003, 4.841, 4.708], [3.638, 1.149, 10.001], [1.373, 8.468, 9.102], [6.674, 2.78, 0.16], [6.304, 3.035, 5.297], [1.04, 10.435, 0.325], [1.222, 5.527, 9.972], [3.672, 2.383, 4.678], [3.575, 7.459, 3.741], [1.673, 2.841, 10.247], [9.084, 1.37, 10.427], [5.492, 8.265, 5.7], [8.349, 4.972, 4.944], [4.046, 9.392, 7.955], [10.109, 0.347, 3.377], [4.155, 3.699, 0.368], [2.88, 4.245, 7.287], [4.529, 1.593, 7.237], [0.072, 3.871, 7.601], [3.619, 8.964, 0.18], [8.296, 4.927, 7.565], [5.431, 3.845, 8.269], [6.408, 8.209, 0.752], [5.236, 9.441, 2.997], [7.516, 0.895, 2.412], [9.139, 2.404, 5.535], [4.504, 1.183, 1.85], [9.101, 6.282, 2.31], [6.182, 0.177, 9.928], [9.958, 3.286, 2.133], [8.351, 7.745, 6.702], [6.279, 6.661, 3.385], [1.594, 4.951, 2.513], [5.951, 0.413, 5.114], [9.068, 4.287, 10.086], [7.265, 3.968, 2.345], [6.508, 5.316, 0.024], [0.992, 7.182, 4.509], [6.061, 7.286, 8.203], [2.099, 2.211, 2.266], [8.993, 9.084, 1.412], [5.468, 5.362, 5.813], [2.948, 7.405, 6.381], [0.328, 6.601, 7.215], [2.506, 10.057, 3.321], [3.747, 6.616, 8.915], [9.239, 9.484, 8.779], [8.747, 0.041, 5.815], [3.826, 6.369, 1.024], [7.919, 8.886, 3.789], [9.148, 7.045, 9.738], [0.407, 4.469, 5.014], [1.519, 0.954, 8.195], [1.138, 1.801, 5.158], [1.011, 7.779, 1.198], [7.586, 2.108, 8.051], [3.551, 10.191, 5.569], [0.748, 9.755, 5.877]], "Sn": [[2.414, 7.179, 10.385], [8.289, 2.389, 1.423], [3.429, 5.708, 2.835], [7.362, 9.112, 5.671], [1.852, 3.242, 3.978], [5.296, 9.909, 0.985], [7.317, 3.868, 9.042], [10.115, 5.495, 8.739], [10.248, 8.813, 10.447], [1.721, 5.816, 5.987], [7.395, 1.563, 6.127], [4.575, 3.49, 6.316], [2.24, 8.727, 4.824], [2.633, 10.114, 9.319], [6.502, 4.757, 4.115], [4.28, 0.617, 3.777]], "Zn": [[3.864, 4.66, 9.185], [7.009, 6.185, 6.76], [2.172, 0.783, 6.404], [0.779, 4.114, 0.891], [1.179, 0.396, 2.245], [7.919, 0.434, 9.161], [0.326, 1.504, 9.903], [10.236, 8.542, 7.076], [5.276, 1.709, 9.11], [7.608, 7.668, 2.245], [0.354, 6.891, 2.741], [9.406, 4.649, 3.363], [8.338, 5.805, 0.64], [7.715, 8.19, 8.653], [5.442, 6.946, 10.181], [1.684, 2.993, 8.241]]}}, "structure_relaxed_by_dft": {"cubic_cell_side_angstrom": 10.49, "positions_angstrom": {"Al": [[4.383, 7.647, 7.459], [8.63, 10.114, 2.782], [3.184, 2.254, 0.791], [10.205, 0.775, 5.107], [4.948, 10.375, 6.704], [5.734, 4.029, 1.161], [9.441, 4.037, 6.119], [5.228, 7.938, 3.948]], "O": [[6.666, 10.178, 7.297], [4.893, 4.364, 2.78], [2.988, 4.834, 4.695], [3.625, 1.141, 9.976], [1.357, 8.451, 9.057], [6.661, 2.765, 0.172], [6.283, 3.026, 5.283], [1.036, 10.409, 0.314], [1.228, 5.508, 9.944], [3.657, 2.387, 4.661], [3.564, 7.462, 3.723], [1.665, 2.832, 10.219], [9.056, 1.356, 10.416], [5.484, 8.251, 5.699], [8.31, 4.979, 4.958], [4.03, 9.369, 7.924], [10.103, 0.343, 3.387], [4.141, 3.694, 0.366], [2.866, 4.241, 7.267], [4.457, 1.574, 7.198], [0.072, 3.861, 7.576], [3.604, 8.943, 0.169], [8.277, 4.904, 7.559], [5.406, 3.798, 8.253], [6.407, 8.189, 0.733], [5.238, 9.423, 2.983], [7.502, 0.902, 2.453], [9.122, 2.4, 5.503], [4.5, 1.189, 1.832], [9.08, 6.267, 2.314], [6.161, 0.181, 9.897], [9.947, 3.269, 2.153], [8.351, 7.708, 6.709], [6.248, 6.641, 3.379], [1.584, 4.959, 2.5], [5.943, 0.417, 5.105], [9.058, 4.262, 10.074], [7.253, 3.963, 2.343], [6.495, 5.295, 0.012], [0.98, 7.177, 4.502], [6.044, 7.259, 8.18], [2.1, 2.218, 2.257], [8.973, 9.07, 1.425], [5.435, 5.353, 5.805], [2.943, 7.396, 6.355], [0.332, 6.59, 7.212], [2.502, 10.042, 3.295], [3.728, 6.6, 8.874], [9.221, 9.467, 8.765], [8.746, 0.037, 5.823], [3.82, 6.358, 1.013], [7.904, 8.859, 3.796], [9.127, 7.024, 9.725], [0.386, 4.472, 4.995], [1.499, 0.954, 8.167], [1.144, 1.819, 5.175], [1.005, 7.751, 1.179], [7.568, 2.102, 8.026], [3.56, 10.156, 5.533], [0.756, 9.75, 5.87]], "Sn": [[2.406, 7.163, 10.345], [8.276, 2.38, 1.436], [3.427, 5.705, 2.828], [7.374, 9.074, 5.684], [1.828, 3.243, 3.963], [5.281, 9.881, 0.969], [7.297, 3.851, 9.027], [10.094, 5.478, 8.723], [10.219, 8.797, 10.429], [1.711, 5.813, 5.973], [7.387, 1.557, 6.098], [4.551, 3.484, 6.298], [2.225, 8.726, 4.811], [2.618, 10.091, 9.281], [6.48, 4.743, 4.11], [4.28, 0.627, 3.759]], "Zn": [[3.842, 4.653, 9.167], [7.002, 6.163, 6.739], [2.258, 0.852, 6.398], [0.771, 4.104, 0.888], [1.171, 0.402, 2.221], [7.897, 0.426, 9.128], [0.312, 1.499, 9.864], [10.254, 8.543, 7.107], [5.251, 1.714, 9.073], [7.595, 7.65, 2.241], [0.366, 6.86, 2.73], [9.388, 4.644, 3.377], [8.325, 5.778, 0.65], [7.698, 8.151, 8.658], [5.426, 6.926, 10.155], [1.677, 2.987, 8.222]]}}, "run_times": ["r²SCAN response to a field in our DFT code, 4 runs (98 to 103 atoms): 24 to 31 s each on one H100."]}